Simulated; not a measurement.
{"formula": "MnFe6Co2", "space_group": "C2/m", "property": "orbital make-up of the electronic states", "method": {"name": "r²SCAN, with Löwdin's projections of the states", "program": "our DFT code", "known_error": "In our tests on 61 crystals, our DFT code and VASP agreed within 0.05 eV on a centre and 1 point on a share nine times in ten, but another choice of orbitals often changes a share by 10 to 60% of itself, and typically moves a centre by 0.1 eV, or by 0.3 for an early metal's d and 0.7 for a metal's p."}, "notes": ["Our DFT code projects the states on free atoms' orbitals, made orthogonal by Löwdin's method, and our own script averages over energy, so counts and shares are approximate.", "A shell's centre is the mean energy of the middle 80% of its filled states, over all its element's atoms, and its marks are the means around their 10% and 90% points. Its count includes its share of the bonds, so a formally empty shell has one too.", "Energies are from the Fermi level, and states are counted down to −12 eV. A shell may have gaps between its marks, so its centre is a mean and needn't be a level. Weight in a distant band can pull a mark far out, and the centre too.", "Densities of states are of both spins, and are converged to about 5%, except beside narrow peaks and in dips. Those at the Fermi level are averaged over about 0.1 eV, so beside a steep edge they take in its tail.", "The rest of the states lies in shells that aren't named, such as most elements' outer s, or in no orbital, as between the atoms. Most metals' empty p shells aren't projected on, so their neighbours' counts and shares take in part of that weight.", "The remaining notes are on the crystal's structure and ground state.", "r²SCAN puts the magnetic metals Cr, Fe and Co too low in energy beside many of their compounds, so one that has been made can seem unstable, most of all where that element is among its competing phases.", "r²SCAN can give a metal moments that are too large, or that the real one lacks, and can choose the wrong order."], "values": {"filled_shells": {"Mn 3d": {"electrons_per_atom": 5.8, "centre_eV": -1.98, "lower_mark_eV": -4.3, "upper_mark_eV": -0.6}, "Fe 3d": {"electrons_per_atom": 6.8, "centre_eV": -2.46, "lower_mark_eV": -4.5, "upper_mark_eV": -0.7}, "Co 3d": {"electrons_per_atom": 7.8, "centre_eV": -2.53, "lower_mark_eV": -4.5, "upper_mark_eV": -1.1}}, "states_at_the_fermi_level_per_eV_per_atom": 0.63, "mean_states_per_eV_per_atom_in_ranges_from_the_fermi_level": {"−1.5 to 0 eV": 1.39, "−0.3 to 0 eV": 0.73, "0 to 0.3 eV": 0.45, "0 to 1.5 eV": 0.57}, "shares_at_the_fermi_level_percent": {"Fe 3d": 65, "Co 3d": 12, "Mn 3d": 11, "the rest": 12}, "states_at_the_fermi_level_per_eV_per_atom_of_its_element": {"Mn 3d": 0.63, "Fe 3d": 0.62, "Co 3d": 0.33}}, "structure": {"cell": {"a": 11.944, "b": 4.02, "c": 4.775, "beta": 112.62}, "sites": [["Mn", "2a", 0, 0, 0], ["Fe", "4i", 0.2221, 0, 0.1027], ["Fe", "4i", 0.3343, 0, 0.668], ["Fe", "4i", 0.4406, 0, 0.2293], ["Co", "4i", 0.1125, 0, 0.5617]], "relaxed_in": "r²SCAN", "starting_structure": "a calculated one from the Alexandria database"}, "ground_state": {"method": "r²SCAN", "program": "our DFT code", "energy_above_hull_meV_per_atom": 82, "magnetic_order": "ferromagnetic"}, "notes_on_the_results": {"notes": ["Within 1.5 eV of the Fermi level the density of states, per eV and atom and averaged over about 0.1 eV, is highest (1.99) at −1.35 eV. It stays above half of that from −2.73 to −0.53 eV, which reaches beyond those 1.5 eV. Within 1.5 eV of the Fermi level it is lowest (0.31) at +0.45 eV."]}, "run_times": {"this_property": ["Our DFT code, r²SCAN single point with density of states (9 atoms, 800 k-points, 4,335-point k-mesh for the density of states, spin-polarised): 2.6 min on 16 vCPUs (AMD EPYC)."]}}